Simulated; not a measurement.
{"title": "Cl* + H* → HCl(g), at neighbouring atoms of two dimers in one row (Si–Cl and Si–H) on otherwise H-covered Ge(001)-2×1, with its top layer of Si", "sort": "recombinative desorption", "process": "epitaxy on Ge from the vapour, or its doping, pretreatment or contamination", "equation": "Cl* + H* → HCl(g)", "surface": "H-covered Ge(001)-2×1, with its top layer of Si: rows of dimers, eight to a cell. Each dangling bond bears H, except at the reacting site. The site is neighbouring atoms of two dimers in one row (Si and Si), of which the first bears Cl and the second H. In the equation, * marks a group on the surface.", "series": [{"series": "recombinative desorption, as the top layers change (reaction: Cl* + H* → HCl(g); crystal: Ge; face: (001)-2×1; cover of the other sites: H; site: neighbouring atoms of two dimers in one row)", "what_changes": "the top layers", "here": "with its top layer of Si, at neighbouring atoms of two dimers in one row (Si–Cl and Si–H)"}, {"series": "recombinative desorption, as the reaction changes (crystal: Ge; face: (001)-2×1; cover of the other sites: H; site: neighbouring atoms of two dimers in one row; top layers: with its top layer of Si)", "what_changes": "the reaction", "here": "Cl* + H* → HCl(g), at neighbouring atoms of two dimers in one row (Si–Cl and Si–H)"}, {"series": "recombinative desorption, as the site changes (reaction: Cl* + H* → HCl(g); crystal: Ge; face: (001)-2×1; cover of the other sites: H; top layers: with its top layer of Si)", "what_changes": "the site", "here": "at neighbouring atoms of two dimers in one row (Si–Cl and Si–H)"}, {"series": "recombinative desorption, as the cover of the other sites changes (reaction: Cl* + H* → HCl(g); crystal: Ge; face: (001)-2×1; top layers: with its top layer of Si; at neighbouring atoms of two dimers in one row (Si–Cl and Si–H))", "what_changes": "the cover of the other sites", "here": "H"}], "method": {"slab": "The slab has 7 atomic layers, and was built at the bulk's r²SCAN+rVV10 lattice constants. Its lowest two layers are held, as is the underside's ending of H. The top's reconstruction and cover were chosen, and weren't tested against others. For this record DFT relaxed all but the 64 held atoms of the slab's 160 (Ge₉₆Si₁₆H₄₇Cl), in a periodic cell of 16.00 by 16.00 Å at 90° (2.56 nm²) that is 25 Å high.", "dft": "Plane-wave PAW DFT in our DFT code, with a cutoff of 510 eV (around which the plane waves fade out), the single k-point (0.25, 0.25), Gaussian smearing of 0.02 eV and a dipole correction. Each gas is one molecule in a box, at the same cutoff. Structures were converged on r²SCAN+rVV10's own forces, to 0.03 eV/Å unless a doubt says otherwise, by our optimiser, in which a learned potential only chooses the next point. Each energy is then a single point with a search for lower electronic states, magnetic ones included. The values in HSE06-D3(BJ), rev-vdW-DF2 and RPBE are such single points on r²SCAN+rVV10's structures, and not those methods' own minima or saddles. RPBE has no dispersion term, so can put a state that dispersion binds, as it does a large adsorbed molecule, far too high.", "search": "Paths were searched with the potential PET-MAD (PET-MAD-S 1.6, learned from r²SCAN without spin), with D3(BJ) added. From 1 choice of reacting atoms it relaxed 95 poses with the bonds half made, tried to climb from 1 of them to saddles, and drove the bonds from 10 other starts, and found 10 paths, repeats included. One of the lowest paths was then tried in DFT. Each saddle has a negative curvature in DFT, and was followed down on both sides. A lower path, or another reaction altogether, may exist.", "clusters": "A value “on a cluster” is the slab's in HSE06-D3(BJ), plus the named method's less HSE06-D3(BJ)'s on H15ClGe5Si4, which is cut from each structure around the reacting atoms, with H on its 12 cut bonds. A gas is its own cluster. Those runs are our DFT code's, all-electron and scalar-relativistic, with the functionals in x2c-TZVPPall with added diffuse functions, and with no counterpoise correction. Whatever the cluster leaves out, such as most of a molecule's binding by dispersion, stays the hybrid's. As a test of the cut, the change from r²SCAN+rVV10 to HSE06-D3(BJ) in the barrier differs by 0.08 eV between cluster and slab, or 3% of that value.", "zero_point_terms": "They are harmonic, from the vibrations of 11 atoms at and around the reacting bonds, with all the others held. Each is for r²SCAN+rVV10's own states, and needn't suit a method whose value is between others."}, "known_errors": ["This sort of step missed our check against measurements. Against 6 measured barriers to the desorption of H₂ from Si, Ge and diamond, and of HCl and HBr from Ge, with zero-point terms added and the lowest of our mechanisms for each, r²SCAN+rVV10 was off by 0.33 eV on average (15% of their mean size), and too high in 4. On the same structures the error was 0.34 eV (15%) in HSE06-D3(BJ), 0.43 eV (19%) in rev-vdW-DF2, 0.49 eV (21%) in RPBE. Of 8 differences over 0.3 eV between those cases, r²SCAN+rVV10 had the right sign in 8, and was off by 0.63 eV (39%) on average. Most of the references rest on desorption peaks with an assumed prefactor, and are uncertain by about 15%. The largest misses, on diamond, are each for one mechanism. ", "In 94 random steps of this kind, a second search with two to four times the tries found a path more than 0.1 eV lower, or one with no barrier, in 6, where barriers averaged 1.0 eV. Six slower ones hadn't ended, and neither search can find a mechanism that wasn't among its routes.", "On our structures, mostly of non-metals, VASP's single points repeated 133 of r²SCAN+rVV10's barriers to 0.008 eV on average (1% of their mean size), and 159 reaction energies to 0.012 eV (1%). A finer k-mesh moved such values by under 0.01 eV on average (under 1%), and by 0.17 eV at most.", "Energies are electronic ones, extrapolated to no smearing, with no zero-point, thermal or entropy terms and no spin–orbit coupling. They hold for this slab and coverage, and the slab's size wasn't varied for this case."], "doubts": ["Some of these results are doubtful; see the notes after them."], "reacting_bonds": {"site_and_mechanism": "the two groups join and leave", "bonds_to_form": ["Cl160–H159"], "bonds_to_break": ["Si15–H159"], "bonds_free_to_break_or_stay": ["Si11–Cl160"]}, "outcome": "One saddle was found on the path. The path's largest rise is from the surface before the step to the products apart.", "values": [{"quantity": "barrier", "definition": "The energy of the saddle less that of the surface before the step.", "eV": {"r²SCAN+rVV10": 2.97, "HSE06-D3(BJ)": 2.88, "rev-vdW-DF2": 2.63, "RPBE": 2.61, "ωB97M-V on a cluster": 3.18}, "agreement": "The slab's 3 methods with dispersion span 0.34 eV, or 11% of r²SCAN+rVV10's value.", "zero_point_term_to_add_eV": {"r²SCAN+rVV10": -0.07}}, {"quantity": "reverse barrier", "definition": "The energy of the saddle less that of the path's end.", "eV": {"r²SCAN+rVV10": 0.01, "HSE06-D3(BJ)": 0.0, "rev-vdW-DF2": 0.0, "RPBE": -0.04, "ωB97M-V on a cluster": -0.01}, "agreement": "The slab's 3 methods with dispersion span 0.01 eV.", "zero_point_term_to_add_eV": {"r²SCAN+rVV10": 0.0}}, {"quantity": "largest rise", "definition": "Each method's own largest rise from one state to a later one, between the reactants and the products, among the states that it calculated. In r²SCAN+rVV10 it's from the surface before the step to the products apart.", "eV": {"r²SCAN+rVV10": 3.14, "HSE06-D3(BJ)": 3.14, "rev-vdW-DF2": 3.04, "RPBE": 2.72, "ωB97M-V on a cluster": null}, "agreement": "The slab's 3 methods with dispersion span 0.10 eV, or 3% of r²SCAN+rVV10's value.", "zero_point_term_to_add_eV": {"r²SCAN+rVV10": -0.07}}, {"quantity": "reaction energy", "definition": "The energy of the products apart less that of the surface before the step. It's negative where the step releases energy. The surface after is the lowest of 3 relaxed forms.", "eV": {"r²SCAN+rVV10": 3.14, "HSE06-D3(BJ)": 3.14, "rev-vdW-DF2": 3.04, "RPBE": 2.72, "ωB97M-V on a cluster": null}, "agreement": "The slab's 3 methods with dispersion agree on the sign, and span 0.10 eV, or 3% of r²SCAN+rVV10's value. RPBE, without dispersion, has the same sign as r²SCAN+rVV10.", "zero_point_term_to_add_eV": {"r²SCAN+rVV10": -0.07}}, {"quantity": "reaction energy before anything leaves", "definition": "The energy of the path's end less that of the surface before the step.", "eV": {"r²SCAN+rVV10": 2.96, "HSE06-D3(BJ)": 2.88, "rev-vdW-DF2": 2.63, "RPBE": 2.65, "ωB97M-V on a cluster": 3.19}, "agreement": "The slab's 3 methods with dispersion agree on the sign, and span 0.33 eV, or 11% of r²SCAN+rVV10's value. RPBE, without dispersion, has the same sign as r²SCAN+rVV10.", "zero_point_term_to_add_eV": {"r²SCAN+rVV10": -0.07}}, {"quantity": "desorption energy of what leaves", "definition": "The energy of the products apart less that of the path's end. It includes the surface's relaxation afterwards, and no barrier to it was searched for.", "eV": {"r²SCAN+rVV10": 0.18, "HSE06-D3(BJ)": 0.26, "rev-vdW-DF2": 0.41, "RPBE": 0.06, "ωB97M-V on a cluster": null}, "agreement": "The slab's 3 methods with dispersion agree on the sign, and span 0.23 eV, or 128% of r²SCAN+rVV10's value. RPBE, without dispersion, has the same sign as r²SCAN+rVV10.", "zero_point_term_to_add_eV": {"r²SCAN+rVV10": -0.01}}], "rate_constants": {"about": "log₁₀ of rates in s⁻¹ over one saddle at one site, by harmonic transition-state theory. Each takes its method's energies, and r²SCAN+rVV10's quantum vibrations of the atoms that the zero-point terms cover, with those under 50 cm⁻¹ raised to that. The spread is that of the methods with dispersion. It isn't the whole error, since tunnelling, other paths, anharmonic motion and the other atoms' entropy are left out. None is given where a barrier is too low for the theory, or from a molecule that the method binds by under 3kT. They haven't been checked against measurements, and aren't rates of growth or etching.", "tables": [{"of": "From the surface before the step over the saddle. The products lie above this saddle, so the whole step can be far slower.", "rates": [{"celsius": 300, "log10_per_second": {"r²SCAN+rVV10": -12.3, "HSE06-D3(BJ)": -11.5, "rev-vdW-DF2": -9.2, "RPBE": -9.1, "ωB97M-V on a cluster": -14.1}, "spread_in_decades": 4.9}, {"celsius": 400, "log10_per_second": {"r²SCAN+rVV10": -8.4, "HSE06-D3(BJ)": -7.8, "rev-vdW-DF2": -5.9, "RPBE": -5.8, "ωB97M-V on a cluster": -10.0}, "spread_in_decades": 4.1}, {"celsius": 500, "log10_per_second": {"r²SCAN+rVV10": -5.6, "HSE06-D3(BJ)": -5.0, "rev-vdW-DF2": -3.3, "RPBE": -3.3, "ωB97M-V on a cluster": -7.0}, "spread_in_decades": 3.7}]}]}, "notes": ["ωB97M-V on a cluster gave no energy for the surface after the step. A closed shell or a doublet on the cluster can't stand for the slab's spin."], "states": {"about": "All of these are r²SCAN+rVV10's, unless a key names another method. An atom's number is its place in the cell, and a bonded neighbour is any atom within about 1.3 times the sum of the covalent radii, which at a saddle can be a mere contact. Energies count from the surface before the step, with any arriving gas far away. An imaginary wavenumber is from DFT's curvature along a direction that the optimiser's model gave, so its size is a lower limit. Stiff vibrations are the harmonic ones above 1300 cm⁻¹, of the atoms around the reacting bonds alone. Bader's charges are left out where their basins were doubtful, and on a slab with covalent bonds between like atoms, where their signs can mislead. Löwdin's are on another scale, and are too positive by the electrons that their orbitals miss, as their mean shows. Atoms' moments are Hirshfeld's. A slab's gap and edges are those of the whole thin slab at its k-points, surface states and underside included, so they aren't the material's own. Those points omit Γ, so they can overstate even the slab's gap, and serve only to compare states. Where a molecule has no bound empty level, its LUMO is a state of its box. The dipole is the whole cell's, and is positive where its positive end is on top.", "in_order": [{"state": "the surface before the step", "is": "a minimum", "energy_eV": 0.0, "lengths_Å": {"Cl160–H159": 4.04, "Si15–H159": 1.49, "Si11–Cl160": 2.08}, "stiff_vibrations_per_cm": [2155, 2159, 2163], "bonded_neighbours_Å": {"Si11": "Cl160 2.08, Si12 2.42, Ge23 2.42, Ge27 2.42", "Si15": "H159 1.49, Si16 2.41, Ge27 2.42, Ge31 2.42", "H159": "Si15 1.49", "Cl160": "Si11 2.08"}, "loewdin_charges_e": {"Si11": 0.41, "Si15": 0.2, "H159": -0.04, "Cl160": -0.24, "mean of all atoms": 0.03}, "gap_eV": {"r²SCAN+rVV10": 1.62, "HSE06-D3(BJ)": 2.03}, "band_edges_from_the_vacuum_eV": {"r²SCAN+rVV10": {"highest_filled": -5.2, "lowest_empty": -3.58}, "HSE06-D3(BJ)": {"highest_filled": -5.4, "lowest_empty": -3.37}}, "dipole_e_Å": 0.06}, {"state": "the path's start", "is": "a minimum", "energy_eV": 0.0, "lengths_Å": {"Cl160–H159": 4.02, "Si15–H159": 1.49, "Si11–Cl160": 2.09}}, {"state": "the saddle", "is": "a saddle", "energy_eV": 2.97, "lengths_Å": {"Cl160–H159": 1.37, "Si15–H159": 2.16, "Si11–Cl160": 3.7}, "angles_deg": {"Si15–H159–Cl160": 163, "Si11–Cl160–H159": 77}, "imaginary_wavenumber_per_cm": 25, "stiff_vibrations_per_cm": [1771, 2150, 2159], "bonded_neighbours_Å": {"Si11": "Ge27 2.36, Ge23 2.39, Si12 2.40", "Si15": "Si16 2.44, Ge27 2.44, Ge31 2.46", "H159": "Cl160 1.37", "Cl160": "H159 1.37"}, "loewdin_charges_e": {"Si11": 0.26, "Si15": -0.1, "H159": 0.19, "Cl160": -0.27, "mean of all atoms": 0.03}, "gap_eV": {"r²SCAN+rVV10": 0.75, "HSE06-D3(BJ)": 1.08}, "dipole_e_Å": -0.15}, {"state": "the path's end", "is": "a minimum", "energy_eV": 2.96, "lengths_Å": {"Cl160–H159": 1.37, "Si15–H159": 2.15, "Si11–Cl160": 4.12}, "stiff_vibrations_per_cm": [1795, 2150, 2156], "bonded_neighbours_Å": {"Si11": "Ge27 2.36, Ge23 2.39, Si12 2.40", "Si15": "Si16 2.44, Ge27 2.44, Ge31 2.45", "H159": "Cl160 1.37", "Cl160": "H159 1.37"}, "loewdin_charges_e": {"Si11": 0.25, "Si15": -0.1, "H159": 0.19, "Cl160": -0.28, "mean of all atoms": 0.03}, "gap_eV": {"r²SCAN+rVV10": 0.73, "HSE06-D3(BJ)": 1.06}, "dipole_e_Å": -0.13}, {"state": "the surface after the step", "is": "a minimum", "stiff_vibrations_per_cm": [2152, 2154], "bonded_neighbours_Å": {"Si11": "Si12 2.40, Ge23 2.41, Ge27 2.41", "Si15": "Si16 2.40, Ge31 2.41, Ge27 2.41"}, "loewdin_charges_e": {"Si11": 0.06, "Si15": 0.06, "mean of all atoms": 0.03}, "moments_muB": {"cell": 0.0, "Si15": -0.58, "Si11": 0.58}, "gap_eV": {"r²SCAN+rVV10": 1.17, "HSE06-D3(BJ)": 1.46}, "band_edges_from_the_vacuum_eV": {"r²SCAN+rVV10": {"highest_filled": -5.03, "lowest_empty": -3.86}, "HSE06-D3(BJ)": {"highest_filled": -5.19, "lowest_empty": -3.73}}, "dipole_e_Å": 0.15}, {"state": "the leaving gas", "is": "a molecule of HCl", "lengths_Å": {"Cl160–H159": 1.28}, "stiff_vibrations_per_cm": [2971], "bonded_neighbours_Å": {"H159": "Cl160 1.28", "Cl160": "H159 1.28"}, "loewdin_charges_e": {"H159": 0.28, "Cl160": -0.19, "mean of all atoms": 0.05}, "homo_lumo_gap_eV": {"r²SCAN+rVV10": 7.77, "HSE06-D3(BJ)": 8.29}}]}, "structures": {"about": "Positions in Å of the reacting groups and the atoms that hold them, with the vacuum along +z. The slab is periodic in its plane, so two bonded atoms may be printed a cell apart. The minima and saddles are r²SCAN+rVV10's.", "the path's start": "Si11 8.80 8.00 15.24; Si12 11.22 8.00 15.27; Si15 8.80 12.00 15.27; Si16 11.21 12.00 15.28; Ge23 8.13 5.99 14.07; Ge27 8.13 10.01 14.07; Ge31 8.13 14.00 14.08; H159 8.30 11.99 16.68; Cl160 8.10 8.01 17.21", "the saddle": "Si11 8.86 8.08 14.86; Si12 11.23 8.02 15.23; Si15 8.70 12.01 15.54; Si16 11.13 12.01 15.31; Ge23 8.09 5.98 14.05; Ge27 8.11 10.17 14.05; Ge31 8.15 13.94 14.13; H159 7.57 10.79 16.92; Cl160 6.85 9.77 17.47", "the path's end": "Si11 8.87 8.08 14.85; Si12 11.25 8.02 15.22; Si15 8.71 12.03 15.55; Si16 11.14 12.02 15.31; Ge23 8.10 5.97 14.04; Ge27 8.10 10.17 14.09; Ge31 8.15 13.95 14.13; H159 7.28 11.04 16.83; Cl160 6.29 10.20 17.26"}, "notes_on_the_results": {"doubts": ["A further relaxation, which began with an unpaired electron on each lone dangling bond, lowered the surface after the step by 0.25 eV in r²SCAN+rVV10, and the values use that form. The way to it wasn't calculated, and any other state with two such bonds may be too high by about as much.", "At the saddle none of the step's own bonds is clearly forming or breaking: each is either well beyond a bond's length or little changed by the unstable mode, in which Cl160 moves most. So it's either a very loose saddle or that of another motion on the way, such as a group's turning. Values that rest on it are this path's, and a better path may lie lower."]}, "run_times": ["relaxations with the learned potential PET-MAD and D3(BJ) (160 atoms): 30 s on 8 vCPUs (AMD EPYC).", "search for the step's paths with the learned potential PET-MAD and D3(BJ) (160 atoms): 1,625 s on 16 vCPUs (AMD EPYC).", "r²SCAN+rVV10 relaxation in our DFT code, with the learned potential PET-MAD choosing the steps, 6 runs (158 to 160 atoms): 127 to 400 s each on 16 vCPUs (AMD EPYC, Intel Xeon).", "r²SCAN+rVV10 single point in our DFT code, with a search for lower electronic states, 9 runs (158 to 160 atoms): 317 to 1,656 s each on 16 vCPUs (AMD EPYC, Intel Xeon).", "r²SCAN+rVV10 search for saddles and their ends in our DFT code, with the learned potential PET-MAD choosing the steps (160 atoms): 7,425 s on 16 vCPUs (Intel Xeon).", "r²SCAN+rVV10 relaxation of a molecule in our DFT code, with the learned potential PET-MAD choosing the steps (2 atoms): 13 s on 8 vCPUs (AMD EPYC).", "r²SCAN+rVV10 single point of a molecule in our DFT code, with a search for lower electronic states (2 atoms): 51 s on 8 vCPUs (Intel Xeon).", "rev-vdW-DF2 single point of a molecule in our DFT code, with a search for lower electronic states (2 atoms): 37 s on 8 vCPUs (Intel Xeon).", "RPBE single point of a molecule in our DFT code, with a search for lower electronic states (2 atoms): 19 s on 8 vCPUs (Intel Xeon).", "HSE06-D3(BJ) single point of a molecule in our DFT code, with a search for lower electronic states (2 atoms): 36 s on 8 vCPUs (Intel Xeon).", "rev-vdW-DF2 single point in our DFT code, with a search for lower electronic states (160 atoms): 500 s on 16 vCPUs (Intel Xeon).", "RPBE single point in our DFT code, with a search for lower electronic states (160 atoms): 116 s on 16 vCPUs (AMD EPYC).", "HSE06-D3(BJ) single point in our DFT code, with a search for lower electronic states (160 atoms): 43 s on one H100.", "rev-vdW-DF2 single points on 3 structures in our DFT code, with a search for lower electronic states (160 atoms): 1,047 s on 16 vCPUs (Intel Xeon).", "RPBE single points on 3 structures in our DFT code, with a search for lower electronic states (160 atoms): 1,399 s on 16 vCPUs (Intel Xeon).", "HSE06-D3(BJ) single points on 3 structures in our DFT code, with a search for lower electronic states (160 atoms): 126 s on one H100.", "r²SCAN+rVV10 force constants by finite differences in our DFT code, 4 runs (158 to 160 atoms): 1,635 to 9,846 s each on 16 vCPUs (AMD EPYC, Intel Xeon).", "r²SCAN+rVV10 force constants by finite differences in our DFT code (2 atoms): 69 s on 8 vCPUs (Intel Xeon).", "single points of a molecule or a capped cluster in HSE06-D3(BJ), ωB97M-V, r²SCAN+rVV10, in a triple-zeta basis, in our DFT code, 4 runs (2 to 25 atoms): 3 to 66 s each on 8 vCPUs (AMD EPYC, AMD EPYC 9755)."]}